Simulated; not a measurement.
{"formula": "LiCmSe2", "space_group": "I4_1/amd", "property": "magnetic ordering temperature, exchange couplings and magnons", "method": {"name": "r²SCAN fit to collinear orders' energies, with a classical Monte Carlo", "program": "The DFT code and UppASD 6.0.2", "known_error": "Our tests had too few crystals with such spins to give its error."}, "notes": ["These values belong to the calculated collinear order, which may well not be the real one, and another order would have others.", "The couplings are from the energies of collinear orders, with the relaxed crystal held. 13 runs were made, in cells of up to 32 atoms. The k-meshes have 18 to 75 points.", "The Curie–Weiss temperature is much rougher than an ordering temperature, and can have the wrong sign where couplings compete.", "With the same couplings, quantum spins S would have mean-field and Curie–Weiss temperatures (S + 1)/S times as large as these classical ones.", "The remaining notes are on the crystal's structure and ground state.", "Nearly all the compounds of Cm from which the hull is built are copies of like elements' compounds, so a missing competing phase is likelier than usual.", "The gap in r²SCAN is typically 20 to 30% too narrow, by our tests.", "With spin–orbit coupling a gap in r²SCAN is usually too narrow, so it needn't be nearer the real one than the gap without.", "r²SCAN can choose the wrong magnetic order, or give one to a crystal that really has none."], "caution": "Some of these results are doubtful; see the notes after them.", "structure": {"origin_choice": 2, "cell": {"a": 5.785, "c": 11.763}, "sites": [["Li", "4a", 0, 0.75, 0.125], ["Cm", "4b", 0, 0.25, 0.375], ["Se", "8e", 0, 0.25, 0.1276]], "relaxed_in": "r²SCAN", "starting_structure": "a calculated one, made by putting other elements into a structure from the Materials Project or the Crystallography Open Database, with its cell estimated from like compounds, by learned potentials and a fit to DFT's volumes"}, "values": {"neel_temperature_K": null}, "ground_state": {"method": "r²SCAN", "program": "dft", "energy_above_hull_meV_per_atom": 10, "magnetic_order": "antiferromagnetic"}, "notes_on_the_results": {"notes": ["Because of the f moments of Cm, none of the figures below is given as a value.", "They are fitted to E = −Σ J e·e over pairs of unit vectors, so a positive J favours parallel spins. There are 5 couplings, out to 8.2 Å, which take in those of longer bonds. Of the couplings, 2 are too small to tell from none, and taken as none. The fit misses the energies by 0.22 meV per spin, where those energies span 6.3 meV per spin. So large a misfit could hide weak couplings that matter, so the results are rough. The spins are Cm 7.0 μB, by the orders' net moments. Spin–orbit coupling is left out, and the functional describes the f moments of Cm badly, so what follows may be far from the truth.", "The chief couplings in meV, each with the first atom's number of such neighbours and how their spins lie: Cm–Cm −1.39 (4 at 4.12 Å, 75% opposed), −0.59 (4 at 5.78 Å, half opposed), −0.21 (4 at 8.18 Å, opposed).", "All of one atom's couplings add up to: Cm +3.60 meV. In such a sum each counts as positive where it favours this order. In the model, parallel spins lie 6.2 meV per spin above this order, with the structure held.", "Cooled in UppASD, the model ends in a spiral or canted state, 0.24 meV per spin below this order. That gain is 11.7% of the cooled state's energy. In that state the Cm–Cm pairs at 4.12 Å that are parallel in this order have a mean cosine of −0.38, and the Cm–Cm pairs at 4.12 Å that are opposed in this order have a mean cosine of −0.77. The gain is under twice what the fit misses its own energies by, so it doesn't show which state is really lower.", "In a classical Monte Carlo (UppASD) the cooled state orders at 5.5 K, against 16 K in mean field. That state isn't the collinear order that was calculated. The Curie–Weiss temperature is −34 K for these classical spins.", "The remaining notes are on the crystal's structure and ground state.", "The crystal lies 10 meV per atom above another structure of this formula, one built by analogy with a form of LiPuSe₂, in space group R-3m."]}, "run_times": {"this_property": ["r²SCAN single point, 11 runs (spin-polarised): from 12 s (8 atoms, 75 k-points) to 67 s (16 atoms, 36 k-points) on 4 vCPUs (AMD EPYC), summing to 6.4 min.", "r²SCAN single point, 2 runs (32 atoms, 18 k-points, spin-polarised): 30 to 48 s each on 16 vCPUs (Intel Xeon).", "UppASD, classical Heisenberg Monte Carlo temperature scan with the model's ground state (4 spins and 24 couplings per cell, supercells of some thousands of spins): 61 s on 16 vCPUs (AMD EPYC).", "Together these used 63 vCPU-minutes."]}}